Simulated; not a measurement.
{"formula": "P2O3F4", "space_group": "Pcca", "property": "band gap", "method": {"name": "HSE06, without phonons or spin–orbit coupling, but for the values that name the coupling", "program": "dft", "known_error": "In our tests on crystals of molecules or rare-gas atoms, HSE06's gap was 2 to 4.6 eV narrower than our G₀W₀'s and 3.8 narrower than one measured band gap, though 0.3 above one edge of absorption."}, "structure": {"cell": {"a": 12.048, "b": 6.379, "c": 6.247}, "sites": [["P", "8f", 0.1017, 0.1911, 0.1163], ["O", "4c", 0, 0.2742, 0.25], ["O", "8f", 0.1135, 0.0311, 0.5767], ["F", "8f", 0.0917, 0.3323, 0.9196], ["F", "8f", 0.1983, 0.2969, 0.2318]], "relaxed_in": "r²SCAN+rVV10", "starting_structure": "a measured one from the Crystallography Open Database"}, "values": {"band_gap_eV": 7.8, "gap_type": "direct", "valence_top_at": "Γ", "conduction_bottom_at": "Γ", "least_direct_gap_eV": 7.8, "band_gap_with_spin_orbit_eV": 7.8}, "ground_state": {"method": "r²SCAN+rVV10", "program": "dft", "energy_above_hull_meV_per_atom": 2, "band_gap_eV": 6.54, "magnetic_order": "none"}, "notes_on_the_results": {"notes": ["Spin–orbit coupling doesn't change the gap in r²SCAN on this structure, and so is taken not to change HSE06's.", "The remaining notes are on the crystal's structure and ground state.", "Its volume ends 7% smaller than in the measured structure from which it began. The calculation leaves out thermal and zero-point expansion."]}, "run_times": {"this_property": ["HSE06 single point with band energies (36 atoms, 18 k-points, bands at 6 k-points): 31 s on 16 vCPUs (AMD EPYC).", "r²SCAN single point (36 atoms, 18 k-points): 20 s on 4 vCPUs (Intel Xeon).", "r²SCAN single point (36 atoms, 72 k-points): 10 s on 16 vCPUs (AMD EPYC).", "r²SCAN single point with band energies (36 atoms, 18 k-points, bands at 57 k-points): 15 s on 16 vCPUs (AMD EPYC).", "r²SCAN single point with band energies (36 atoms, 18 k-points, bands at 4 k-points): 21 s on 4 vCPUs (Intel Xeon).", "r²SCAN+SOC single point with band energies (36 atoms, 18 k-points, with a search for the band edges over many further k-points): 28 s on 16 vCPUs (AMD EPYC).", "Together these used 25 vCPU-minutes.", "Of these, the runs added for a study of the band edges with spin–orbit coupling (methods run: r²SCAN, r²SCAN+SOC) used 17 vCPU-minutes.", "A calculation may also rest on runs that weren't added for it."]}}